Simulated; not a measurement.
{"formula": "AlN", "crystal": "AlN", "space_group": "P6_3mc", "property": "how much a point defect lowers the lattice thermal conductivity", "of": {"defect": "Fe between the atoms", "charge": 1, "unpaired_electrons": 3, "masses_amu": {"Fe": 55.8}, "1e20_per_cm3_as_percent_of_the_atoms": 0.1}, "series": ["Defects between the atoms in AlN, at a charge of +1, as scatterers of heat", "Fe between the atoms in AlN, at each charge, as a scatterer of heat", "Fe between the atoms in different crystals, at a charge of +1, as a scatterer of heat"], "method": {"programs": "VASP 6.6.1 for the forces, phono3py 4.13 for three-phonon scattering and the Boltzmann equation, FourPhonon 1.3 for four-phonon scattering, and our own scripts for the sum over the three lowest branches, isotope scattering (by Tamura's formula), relaxations, force constants and T-matrix", "steps": ["The defect's spin and starting structure were taken from a separate search of ours in VASP, among several structures. By that search's energies in r²SCAN, set against HSE06's band edges, this is its stable charge for Fermi levels from 2.4 to 3.79 eV above the valence-band top, in a gap of 5.6 eV.", "It was relaxed in r²SCAN in supercells of 72 and 192 sites, and from r²SCAN's structure in HSE06 and in PBEsol in 72, each at that method's own lattice constants, in a uniform background charge, with its spin held. Since one k-point can distort a defect in the small supercell, r²SCAN relaxed it there with 3 symmetric ones, and the force that one alone then leaves was taken out of the other two methods' relaxations. Its distances and stretching constants are given for the large supercell in r²SCAN, and for the small one in the other two. ", "In each of those, force constants were calculated for the guest and its first neighbours, and for any far-moved or spin-bearing atoms and their neighbours, by moves of ±0.02 Å, with symmetry used for equivalent atoms. HSE06 and PBEsol take the change from the small supercell to the large one from r²SCAN. Further out, to about 9 Å, the change in the force constants comes from the defect's strain and the pure crystal's third-order constants.", "Each phonon's rate of scattering is the T-matrix's, which holds to all orders for one defect in an endless crystal (after Mingo and others, 2010). It's averaged over the defect's orientations, multiplied by the concentration, and added to the phonon's other rates. A rate that is given for a frequency is a weighted mean over the phonons within about 12% of it, each scaled to it as the fourth power (or within about 20% and as the square, for the pure crystal's). So near a sharp resonance it can be far from the rate at that very frequency. Mass and bonds interfere, so their separate parts don't add up to the whole. A resonance here is a frequency at which one scattering channel's phase shift rises through an odd multiple of π/2, where that channel scatters as strongly as it can. It may be sharp or very broad, and is counted only if the shift goes on by at least 0.1π before it falls back. The shifts are found with the crystal's spectrum smoothed over about 0.2% of its highest frequency, so a resonance that needs a sharper feature of that spectrum, such as a flat band's edge, isn't counted. In 200 tests on coarser grids of frequencies and wavevectors, 96% gave the same result within 3%. In the others the lowest resonance moved by up to 60%, or was found on only one grid.", "The pure crystal was relaxed in each method, at 0 K and with no thermal expansion. HSE06's was relaxed in r²SCAN with the hybrid's change in the forces and stress added, as found in a supercell of 72 atoms.", "Its harmonic force constants come from moving each atom by ±0.02 Å, in r²SCAN in a supercell of 192 atoms. HSE06's and PBEsol's are those, plus the method's own difference from r²SCAN in 72 atoms. Each supercell has one k-point, away from Γ, and a cutoff of 420 eV. The dipoles' long-range part has VASP's Born charges in PBEsol, and the electronic permittivity in r²SCAN from our DFT code. It's multiplied by 1.01 in HSE06 and 0.92 in PBEsol, as fitted to their distant force constants.", "Its third- and fourth-order constants were fitted to the forces in small, randomly shaken supercells, in r²SCAN and in PBEsol. HSE06 has no fit of its own. It takes r²SCAN's, with the third order multiplied by 0.99, the ratio of the two methods' cubic forces in one shaken supercell.", "The conductivity is the lattice's alone, with three-phonon, four-phonon and natural isotope scattering, and is a mean over directions unless one is named. Relaxation times were summed over a mesh of 10,625 wavevectors, except in the three lowest branches, which our own script summed over 6,000 distinct ones that crowd towards Γ. There the three- and four-phonon rates are interpolated, with the three-phonon ones near Γ calculated on meshes two and four times as fine. For longer waves than were calculated, both are taken to fall as the square of the frequency. What the full solution of the Boltzmann equation adds to the relaxation times' result was taken from a mesh of 2,025 wavevectors, and the tunnelling between branches was added."], "known_error": "This method missed our pass mark against measurements at 300 K. For 11 impurities that give few free carriers, r²SCAN's added thermal resistivity is typically off by a factor of 1.6, either way, where the mark was 1.5. The worst three are off by 2.5 to 3, and the conductivity itself typically by 22%. Of 21 pairs of their samples that differ clearly, 15 are in the right order. A twelfth impurity gave no result. No interstitial is in that check. It's much worse for dopants that give free carriers. For five in Si, 3C-SiC and GaN, the measured added resistivity is typically four times r²SCAN's, and can be far more, probably because the carriers' own scattering is left out. So these values aren't those of a crystal with that many free carriers. The change in the force constants is cut off beyond the nearest atoms, in every method alike. Against r²SCAN's own forces for a frozen sound wave, on ten dopants, that put the bonds' part of the scattering off by about 10% in the middle of the acoustic band, and by a typical factor of 1.5 (2.7 at worst) at the lowest frequencies tested, either way. Against published calculations of 12 defects, r²SCAN's added resistivity is within 40% for nine. For three shallow dopants it's about two to four times smaller than theirs, which we haven't explained."}, "results": {"r²SCAN": {"mean_conductivity_at_300_K_without_free_carriers_W_per_m_K": {"pure": 339, "1e17 per cm³": 338, "1e18 per cm³": 330, "1e19 per cm³": 276, "1e20 per cm³": 142, "1e21 per cm³": 46.2}, "defects_per_cm3_that_lower_it_by": {"a tenth": 4.5e+18, "half": 6.4e+19}, "with_1e20_defects_per_cm3": {"fall_at_300_K_percent": 58, "added_thermal_resistivity_at_300_K_m_K_per_kW": 4.1, "conductivity_at_300_K_with_part_of_the_scattering_W_per_m_K": {"the change of the bonds alone, as if the guest had no mass": 194}, "other_conductivities_W_per_m_K": {"across c, at 300 K": {"pure": 347, "with_defects": 145}, "along c, at 300 K": {"pure": 324, "with_defects": 136}, "at 200 K": {"pure": 724, "with_defects": 203}, "at 400 K": {"pure": 219, "with_defects": 112}, "at 600 K": {"pure": 129, "with_defects": 80.0}, "with boundaries that limit free paths to 20 nm, at 300 K": {"pure": 36.8, "with_defects": 26.6}, "with boundaries that limit free paths to 100 nm, at 300 K": {"pure": 103, "with_defects": 52.7}, "with boundaries that limit free paths to 1000 nm, at 300 K": {"pure": 227, "with_defects": 88.3}}, "below_which_half_of_the_heat_is_carried_by_relaxation_times_at_300_K": {"frequency_THz": {"pure": 5.4}, "free_path_nm": {"pure": 280}}, "mean_scattering_rates_of_phonons_at_300_K_per_ns": {"2 THz": {"by_the_defects": 0.85, "by_their_bonds_alone": 0.22, "in_the_pure_crystal": 3.2}, "3 THz": {"by_the_defects": 6.1, "by_their_bonds_alone": 1.3, "in_the_pure_crystal": 7.0}, "4 THz": {"by_the_defects": 38, "by_their_bonds_alone": 5.0, "in_the_pure_crystal": 13}, "6 THz": {"by_the_defects": 200, "by_their_bonds_alone": 55, "in_the_pure_crystal": 32}, "8 THz": {"by_the_defects": 120, "by_their_bonds_alone": 110, "in_the_pure_crystal": 63}, "12 THz": {"by_the_defects": 140, "by_their_bonds_alone": 150, "in_the_pure_crystal": 150}}}, "lowest_resonance": {"frequency_THz": 5.0}, "the_guest's_neighbours": [{"to": "3 N", "distance_Å": 2.05, "stretching_constant_eV_per_Å2": 7.7}, {"to": "3 Al", "distance_Å": 2.24, "stretching_constant_eV_per_Å2": 9.7}, {"to": "3 N", "distance_Å": 2.4, "stretching_constant_eV_per_Å2": 0.8}, {"to": "3 Al", "distance_Å": 2.43, "stretching_constant_eV_per_Å2": 4.9}], "principal_stiffnesses_against_moving_that_atom_alone_eV_per_Å2": {"Fe": [12.5, 19.6, 19.6]}}, "HSE06": {"mean_conductivity_at_300_K_without_free_carriers_W_per_m_K": {"pure": 334, "1e17 per cm³": 333, "1e18 per cm³": 326, "1e19 per cm³": 276, "1e20 per cm³": 145, "1e21 per cm³": 47.7}, "defects_per_cm3_that_lower_it_by": {"a tenth": 4.9e+18, "half": 6.9e+19}, "with_1e20_defects_per_cm3": {"fall_at_300_K_percent": 57, "added_thermal_resistivity_at_300_K_m_K_per_kW": 3.9, "conductivity_at_300_K_with_part_of_the_scattering_W_per_m_K": {"the change of the bonds alone, as if the guest had no mass": 204}, "other_conductivities_W_per_m_K": {"across c, at 300 K": {"pure": 342, "with_defects": 148}, "along c, at 300 K": {"pure": 320, "with_defects": 139}, "at 200 K": {"pure": 712, "with_defects": 208}, "at 400 K": {"pure": 216, "with_defects": 114}, "at 600 K": {"pure": 127, "with_defects": 80.9}, "with boundaries that limit free paths to 20 nm, at 300 K": {"pure": 36.8, "with_defects": 26.7}, "with boundaries that limit free paths to 100 nm, at 300 K": {"pure": 102, "with_defects": 53.2}, "with boundaries that limit free paths to 1000 nm, at 300 K": {"pure": 224, "with_defects": 90.1}}, "below_which_half_of_the_heat_is_carried_by_relaxation_times_at_300_K": {"frequency_THz": {"pure": 5.3}, "free_path_nm": {"pure": 280}}, "mean_scattering_rates_of_phonons_at_300_K_per_ns": {"2 THz": {"by_the_defects": 0.79, "by_their_bonds_alone": 0.16, "in_the_pure_crystal": 3.3}, "3 THz": {"by_the_defects": 5.5, "by_their_bonds_alone": 0.95, "in_the_pure_crystal": 7.1}, "4 THz": {"by_the_defects": 32, "by_their_bonds_alone": 3.6, "in_the_pure_crystal": 14}, "6 THz": {"by_the_defects": 190, "by_their_bonds_alone": 45, "in_the_pure_crystal": 32}, "8 THz": {"by_the_defects": 120, "by_their_bonds_alone": 100, "in_the_pure_crystal": 65}, "12 THz": {"by_the_defects": 140, "by_their_bonds_alone": 140, "in_the_pure_crystal": 150}}}, "lowest_resonance": {"frequency_THz": 5.1}, "the_guest's_neighbours": [{"to": "3 N", "distance_Å": 2.06, "stretching_constant_eV_per_Å2": 7.8}, {"to": "3 Al", "distance_Å": 2.22, "stretching_constant_eV_per_Å2": 10.1}, {"to": "3 N", "distance_Å": 2.38, "stretching_constant_eV_per_Å2": 0.9}, {"to": "3 Al", "distance_Å": 2.44, "stretching_constant_eV_per_Å2": 4.7}], "principal_stiffnesses_against_moving_that_atom_alone_eV_per_Å2": {"Fe": [12.5, 19.9, 19.9]}}, "PBEsol": {"mean_conductivity_at_300_K_without_free_carriers_W_per_m_K": {"pure": 308, "1e17 per cm³": 307, "1e18 per cm³": 300, "1e19 per cm³": 249, "1e20 per cm³": 126, "1e21 per cm³": 39.8}, "defects_per_cm3_that_lower_it_by": {"a tenth": 4.3e+18, "half": 6.1e+19}, "with_1e20_defects_per_cm3": {"fall_at_300_K_percent": 59, "added_thermal_resistivity_at_300_K_m_K_per_kW": 4.7, "conductivity_at_300_K_with_part_of_the_scattering_W_per_m_K": {"the change of the bonds alone, as if the guest had no mass": 162}, "other_conductivities_W_per_m_K": {"across c, at 300 K": {"pure": 314, "with_defects": 127}, "along c, at 300 K": {"pure": 297, "with_defects": 124}, "at 200 K": {"pure": 644, "with_defects": 174}, "at 400 K": {"pure": 201, "with_defects": 100}, "at 600 K": {"pure": 118, "with_defects": 72.6}, "with boundaries that limit free paths to 20 nm, at 300 K": {"pure": 35.5, "with_defects": 25.7}, "with boundaries that limit free paths to 100 nm, at 300 K": {"pure": 97.6, "with_defects": 50.2}, "with boundaries that limit free paths to 1000 nm, at 300 K": {"pure": 211, "with_defects": 81.9}}, "below_which_half_of_the_heat_is_carried_by_relaxation_times_at_300_K": {"frequency_THz": {"pure": 5.2}, "free_path_nm": {"pure": 260}}, "mean_scattering_rates_of_phonons_at_300_K_per_ns": {"2 THz": {"by_the_defects": 1.2, "by_their_bonds_alone": 0.42, "in_the_pure_crystal": 3.7}, "3 THz": {"by_the_defects": 9.1, "by_their_bonds_alone": 2.5, "in_the_pure_crystal": 7.8}, "4 THz": {"by_the_defects": 69, "by_their_bonds_alone": 10, "in_the_pure_crystal": 15}, "6 THz": {"by_the_defects": 180, "by_their_bonds_alone": 110, "in_the_pure_crystal": 36}, "8 THz": {"by_the_defects": 120, "by_their_bonds_alone": 120, "in_the_pure_crystal": 70}, "12 THz": {"by_the_defects": 120, "by_their_bonds_alone": 150, "in_the_pure_crystal": 180}}}, "lowest_resonance": {"frequency_THz": 4.7}, "the_guest's_neighbours": [{"to": "3 N", "distance_Å": 2.03, "stretching_constant_eV_per_Å2": 6.9}, {"to": "3 Al", "distance_Å": 2.25, "stretching_constant_eV_per_Å2": 9.3}, {"to": "3 Al", "distance_Å": 2.41, "stretching_constant_eV_per_Å2": 5.2}, {"to": "3 N", "distance_Å": 2.42, "stretching_constant_eV_per_Å2": 0.4}], "principal_stiffnesses_against_moving_that_atom_alone_eV_per_Å2": {"Fe": [11.4, 17.7, 17.7]}}}, "agreement": "At 300 K, 1e20 of these defects per cm³ lower the mean conductivity by 58% in r²SCAN, 57% in HSE06 and 59% in PBEsol. So the methods roughly agree on the added resistivity, whose largest value is 1.20 times the smallest. The lowest resonance is at 5.0 THz in r²SCAN, 5.1 THz in HSE06 and 4.7 THz in PBEsol.", "structure": {"host": {"cell_in_Å": {"r²SCAN": {"a": 3.105, "c": 4.976}, "HSE06": {"a": 3.104, "c": 4.975}, "PBEsol": {"a": 3.113, "c": 4.982}}, "sites_in_r²SCAN": [["Al", "2b", 0.3333, 0.6667, 0.0017], ["N", "2b", 0.3333, 0.6667, 0.3833]], "starting_structure": "a measured one from the Crystallography Open Database"}, "the_guest's_place_in_r²SCAN_as_fractions_of_the_cell": [0.0, 0.0, 0.204], "nearby_atoms_in_r²SCAN_in_Å_from_the_guest_with_x_along_a_and_y_in_the_plane_of_a_and_b": [["Fe", 0.0, 0.0, 0.0], ["N", 1.59, -0.92, 0.91], ["N", 0.0, 1.84, 0.91], ["N", -1.59, -0.92, 0.91], ["Al", 1.68, -0.97, -1.12], ["Al", 0.0, 1.94, -1.12], ["Al", -1.68, -0.97, -1.12], ["N", 1.56, 0.9, -1.6], ["N", 0.0, -1.79, -1.6], ["N", -1.55, 0.9, -1.6], ["Al", 1.62, 0.94, 1.55], ["Al", 0.0, -1.87, 1.55], ["Al", -1.62, 0.94, 1.55]]}, "notes": {"on all the methods": ["These values are for this defect alone, spread at random, with no clusters or precipitates. The higher concentrations may be far more than the crystal can dissolve.", "A charged defect comes with free carriers or with other defects that balance its charge, and their own scattering is left out, as is any heat that carriers conduct. For a shallow dopant, the free carriers can scatter more than the dopant does.", "The charge's pull on the ions is included only within the supercell. In 16 tests in r²SCAN, carrying it on to 11 Å by Coulomb's law typically raised the added resistivity by about 10% (from −4 to +21%), so it's probably a little low here, unless other charges screen that pull. The rates at the lowest frequencies typically rose by half, and at most nearly threefold, while some others fell. In 56 more tests it moved the lowest resonance by over 10% in about a tenth, and at most by a factor of two.", "Scattering by the defect's spin, or by its hopping between equivalent distortions, is left out.", "Spin–orbit coupling is left out.", "In r²SCAN, the added resistivity at 1e20 per cm³ changes by 1.9% without the finest mesh of wavevectors, by relaxation times.", "The pure crystal's own force constants and scattering rates were calculated once beforehand, in 203 core-hours, which the runs below leave out.", "VASP prints its BRMIX warning once in a charged cell's first, rough run, since that starts from neutral atoms' density. That one is harmless."]}, "run_times": ["r²SCAN relaxation in VASP, 2 runs (73 to 193 atoms): 1,023 to 1,611 s each on 32 vCPUs (AMD EPYC).", "r²SCAN relaxation in VASP (73 atoms): 156 s on 16 vCPUs (Intel Xeon).", "r²SCAN force constants in VASP (73 atoms): 2,488 s on 16 vCPUs (AMD EPYC).", "the change in the force constants, and the supercell's stability, 4 runs: 1 to 2 s each on 4 vCPUs (AMD EPYC, Intel Xeon).", "r²SCAN force constants in VASP, 5 runs (193 atoms): 1,523 to 2,777 s each on 32 vCPUs (AMD EPYC, Intel Xeon).", "the T-matrix, and the Boltzmann equation in phono3py, 3 runs: 191 to 278 s each on 16 vCPUs (AMD EPYC, Intel Xeon).", "the scattering's phase shifts, for any resonances, 3 runs: 48 to 77 s each on 16 vCPUs (AMD EPYC).", "HSE06 relaxation in VASP (73 atoms): 770 s on 16 vCPUs (Intel Xeon).", "HSE06 single point, with the orbitals' phases, in VASP (73 atoms): 297 s on 16 vCPUs (AMD EPYC).", "HSE06 force constants in VASP, 3 runs (73 atoms): 1,806 to 3,756 s each on 16 vCPUs (AMD EPYC, Intel Xeon).", "PBEsol relaxation in VASP (73 atoms): 214 s on 16 vCPUs (AMD EPYC).", "PBEsol force constants in VASP (73 atoms): 1,557 s on 16 vCPUs (AMD EPYC)."]}